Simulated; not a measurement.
{"formula": "LaPuNIBr2", "space_group": "C2/m", "property": "refractive index and optical absorption", "method": {"name": "r²SCAN+rVV10 by independent particles, moved to HSE06's gap, without excitons, local fields, phonons or spin–orbit coupling", "program": "dft", "known_error": "We have no test on magnets, and in our tests on 54 other crystals with direct gaps over 1.2 eV, it missed the refractive index measured below the gap by 3% on average."}, "notes": ["Spin–orbit coupling, which is left out, splits a partly filled f shell, and may change the gap and this spectrum markedly.", "The onsets share the error of HSE06's gap. We have no test on such magnets, and in our tests on four magnetic dioxides of actinides HSE06 missed the measured gap by 0.3 eV on average.", "The remaining notes are on the crystal's structure and ground state.", "A partly filled 5f shell has several states in r²SCAN, and a calculation can end in one that is up to 0.1 eV per atom above the lowest, with another gap and another ranking of the magnetic orders.", "r²SCAN puts the filled 5f levels of plutonium too high and the empty ones too low, so the real gap may be much wider than r²SCAN's, as it was by 1.5 to 2 eV in our tests of three dioxides.", "With spin–orbit coupling a gap in r²SCAN+rVV10 is usually too narrow, so it needn't be nearer the real one than the gap without.", "r²SCAN+rVV10 can choose the wrong magnetic order, or give one to a crystal that really has none."], "caution": "The crystal's structure or ground state is in some doubt; see the notes after the results.", "structure": {"cell": {"a": 16.736, "b": 4.126, "c": 11.434, "beta": 118.33}, "sites": [["La", "4i", 0.1292, 0, 0.277], ["Pu", "4i", 0.4148, 0, 0.0434], ["N", "4i", 0.4324, 0, 0.8578], ["I", "4i", 0.3532, 0, 0.4824], ["Br", "4i", 0.061, 0, 0.7546], ["Br", "4i", 0.2257, 0, 0.1102]], "relaxed_in": "r²SCAN+rVV10", "starting_structure": "a calculated one from the Open Quantum Materials Database"}, "values": {"refractive_index_at_long_wavelengths": 2.16, "electronic_permittivity": 4.69, "refractive_index_at_589_nm": 2.28, "refractive_index_at_589_nm_by_polarisation": {"nearly perpendicular to the ab plane": 2.23, "at 8° from a": 2.28, "along b": 2.33}, "birefringence_at_long_wavelengths": 0.031, "birefringence_at_589_nm": 0.104, "abbe_number": null, "onset_of_direct_absorption_at_1_per_μm_eV": 2.42, "onset_above_band_gap_eV": 0.0, "onset_of_direct_absorption_at_10_per_μm_eV": 2.96, "direct_absorption_at_589_nm_per_μm": 0, "efficiency_of_an_ideal_solar_cell_0.5_μm_thick_by_direct_absorption_percent": 12.6}, "ground_state": {"method": "r²SCAN+rVV10", "program": "dft", "energy_above_hull_meV_per_atom": 11, "magnetic_order": "antiferromagnetic"}, "notes_on_the_results": {"notes": ["Every transition is moved up by 1.59 eV, which makes the least direct gap 2.42 eV, as in HSE06. That is also its band gap.", "The transition across r²SCAN+rVV10's least direct gap is forbidden or nearly so: its Kane energy 2|p|²/m is under 0.01 eV. No transition at that point up to 3.0 eV higher has a mean Kane energy of 1 eV.", "Some polarisation reaches 1 per μm at 2.42 eV, and at 3.09 eV all of them do, a spread of 0.66 eV. The first polarisation lies at 12° from a and the last perpendicular to the ab plane, 76° apart. In between, the strongest absorption falls back to 1.1 per μm, at 2.72 eV.", "Up to 9 eV, the mean ε₂, smoothed by 0.1 eV, has peaks of 1.9 at 3.1 eV and 5.6 at 7.9 eV.", "The mean index rises by 0.1207 from 656 to 486 nm, for an Abbe number of 10.6, which doesn't count, since the crystal absorbs at or near those wavelengths.", "Sunlight (AM1.5G) offers 7.2 mA/cm² above the band gap of 2.42 eV, of which a film 500 nm thick on a mirror, with no reflection at its front, absorbs 6.5. With only the radiative loss of a perfect absorber with that gap, a film's efficiency would be 12.6%. That is as uncertain as the absorption near the edge.", "The shift exceeds the gap that it corrects, so the strength of the absorption near the edge is uncertain. Where that absorption is strong, the index is uncertain too, even at long wavelengths. In a magnet one shift for all transitions is crude, and those within an ion's own shell, which colour many such crystals, are missing. With Pu, spin–orbit coupling could lower the edge by anything from almost nothing to about 1.2 eV, and no value from this spectrum is corrected for that. If p, d or f levels of Pu and I form a band edge, spin–orbit coupling mixes them, which can brighten a weak or forbidden transition, though not one that parity forbids, and can shrink the spread between polarisations. r²SCAN+rVV10 misplaces the f levels of La and Pu, so the transitions from or to them are unreliable.", "The remaining notes are on the crystal's structure and ground state.", "The crystal's strongest bonds, judged by their lengths, formed layers before its relaxation, and now form a three-dimensional network.", "The ground state's moments on plutonium are the spins alone, without the orbital moments that spin–orbit coupling brings. The real moments on plutonium, and their order, may be quite different, or they may vanish."]}, "run_times": {"this_property": ["HSE06 single point with band energies (24 atoms, 12 k-points, bands at 6 k-points, spin-polarised): 34 min on 32 vCPUs (Intel Xeon).", "PBEsol+U single point, 2 runs (24 atoms, 4 k-points, spin-polarised): 25 s to 7.5 min each on 4 vCPUs (Intel Xeon).", "PBEsol+U search for the lowest filling of the orbitals (24 atoms, 4 k-points, spin-polarised, light settings): 4.3 min on 4 vCPUs (Intel Xeon).", "HSE06 single point with band energies, with its SCF unconverged, 2 runs (24 atoms, 12 k-points, bands at 6 k-points, spin-polarised): 8.4 to 14 min each on 32 vCPUs (Intel Xeon).", "r²SCAN+rVV10 single point with independent-particle optics, 2 runs (24 atoms, 72 k-points, spin-polarised): 9.1 min (1 k-point for the optics, 134 empty bands) and 44 min (219 empty bands, k·p interpolation between the k-points) on 32 vCPUs.", "Together these used 59 vCPU-hours."]}}